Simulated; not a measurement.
{"formula": "Zr0.25Hf0.75", "space_group": "P6_3/mmc", "property": "random alloy", "of": {"alloy": "Zr1-xHfx", "x": 0.75}, "method": {"name": "r²SCAN on a special quasirandom cell of 60 atoms, at 0 K and without the entropy of mixing", "program": "The DFT code, and icet 4.0 for the arrangement", "known_error": "In our tests on six alloys of two metals, the mixing energy missed the measured or fitted one by 17 meV per atom on average, and by 48 in Cu–Au."}, "notes": ["Neither end member was found to have moments, and the cell was calculated without spin.", "The distances are means over each shared site's 12 nearest atoms.", "The formation energy is relative to hcp Hf and ω-Zr (lower in r²SCAN than its usual form)."], "structure": {"cell": {"a": 3.211, "c": 5.071}, "sites": [[{"Zr": 0.25, "Hf": 0.75}, "2c", "1/3", "2/3", 0.25]], "relaxed_in": "r²SCAN", "starting_structure": "one between the relaxed Zr and Hf, both begun in the structure of Zr, which is a measured one from the Crystallography Open Database"}, "values": {"mixing_energy_meV_per_atom": 2.4, "interaction_parameter_eV_per_shared_site": 0.013, "formation_energy_eV_per_atom": 0.006, "density_g_per_cm3": 11.49, "volume_Å3_per_atom": 22.64, "volume_above_vegards_law_percent": 0.0, "mean_nearest_neighbour_distances_Å": {"Zr–Zr": 3.19, "Zr–Hf": 3.18, "Hf–Hf": 3.17}}, "ground_state": {"method": "r²SCAN", "program": "dft", "energy_above_hull_meV_per_atom": 17}, "notes_on_the_results": {"notes": ["Among measured and predicted phases the hull is of Hf in its lowest form and HfZr2 (P6/mmm), and lies 15 meV per atom below the end members in this structure, from which the mixing energy is taken.", "The mixing energy takes the end members on the cell's own k-points, and would be 2.3 meV per atom with them on their usual meshes. In our tests on small cells of metals, the k-points left errors of up to 4 meV per atom in the mixing energy.", "The structure is the supercell's average, in Zr's symmetry, and the atoms lie up to 0.04 Å from its sites. A learned potential took the relaxation's first steps, and DFT finished it.", "Another structure of this formula, one from Alexandria in space group Imm2, lies 1 meV per atom above the crystal, which counts as a tie, and has nearly the same volume."]}, "run_times": {"this_property": ["r²SCAN single point, 8 runs (2 atoms): from 2 s (245 k-points, spin-polarised) to 58 s (2,160 k-points) on 4 vCPUs, summing to 2.0 min.", "r²SCAN single point (60 atoms, 72 k-points): 8.3 min on 32 vCPUs (AMD EPYC).", "r²SCAN relaxation, 4 runs (2 atoms): from 10 s (2,250 k-points, 5 steps) to 39 s (5,200 k-points, 4 steps) on 4 vCPUs, summing to 89 s.", "r²SCAN relaxation (60 atoms, 36 k-points, 4 steps): 69 min on 16 vCPUs (AMD EPYC).", "r²SCAN single point with band energies, 2 runs (2 atoms, 1,152 k-points): 5 s (bands at 326 k-points) and 6 s (bands at 356 k-points) on 4 vCPUs (AMD EPYC).", "The learned potential PET-MAD, first guess at the structure, which DFT may not use (2 atoms): 12 s on 4 vCPUs (Intel Xeon).", "The learned potential PET-MAD, relaxations of the shaken end members, with the choice of their supercell (60 atoms): 34 s on 4 vCPUs (AMD EPYC).", "icet and the learned potential PET-MAD, search for a special quasirandom structure, and its relaxation to start DFT from (60 atoms): 28 s on 4 vCPUs (AMD EPYC).", "Together these used 23 vCPU-hours.", "Its runs, timed or not, include those on its pure end members."]}}